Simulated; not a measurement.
{"formula": "V2MoRu3", "space_group": "P4/mmm", "property": "Mössbauer parameters", "of": {"nucleus": "99Ru"}, "method": {"name": "r²SCAN", "program": "dft", "known_error": "In our tests its isomer shifts missed 11 measured ones by 0.06 mm/s on average, of a range of 1.9."}, "notes": ["The parameters are for atoms at rest. Velocities are for the γ ray of 89.4 keV. The coupling is eQVzz, for the excited level's tabulated quadrupole moment Q of +231 mb (Stone, IAEA, INDC(NDS)-0833, 2021). A site's number counts its element's sites in the structure's order.", "The hyperfine field rests on the calculated magnetic order, leaves out its orbital and dipolar parts, which can be as large, and isn't given as a value. In our tests on two oxides, with parallel spins, it was 0.9 and 2.9 times the measured one.", "The isomer shift is against Ru metal, from the density at the nucleus by a straight line that is fitted to the measured shifts of 11 sites. Four of those are complex ions, which we calculated in salts of our own choice. We haven't compared this nucleus's calculated couplings with measured ones.", "The gradients are those of the magnetic state, whose order, uneven filling of the orbitals or slight distortion can give a site a gradient or an asymmetry that the structure's symmetry forbids."], "caution": "The crystal's structure or ground state is in some doubt; see the notes after the results.", "values": {"sites": {"Ru1": {"isomer_shift_mm_per_s": 0.12, "quadrupole_coupling_mm_per_s": 0.25, "Vzz_1e21_V_per_m2": 3.19, "asymmetry": 0, "Vzz_axis": "along c", "contact_hyperfine_field_T": null}, "Ru2": {"isomer_shift_mm_per_s": 0.07, "quadrupole_coupling_mm_per_s": -0.06, "Vzz_1e21_V_per_m2": -0.81, "asymmetry": 0, "Vzz_axis": "along c", "contact_hyperfine_field_T": null}}, "mean_isomer_shift_mm_per_s": 0.09}, "structure": {"cell": {"a": 2.903, "c": 9.844}, "sites": [["V", "2g", 0, 0, 0.3397], ["Mo", "1a", 0, 0, 0], ["Ru", "1d", 0.5, 0.5, 0.5], ["Ru", "2h", 0.5, 0.5, 0.1946]], "relaxed_in": "r²SCAN", "starting_structure": "a calculated one from the Alexandria database"}, "ground_state": {"method": "r²SCAN", "program": "dft", "energy_above_hull_meV_per_atom": 77, "magnetic_order": "ferromagnetic", "kind_of_order_is_decided_in_this_method": false}, "notes_on_the_results": {"notes": ["At Ru1 the calculation gives a contact hyperfine field of −3.5 T, counted as positive along the crystal's net spin moment.", "At Ru2 the calculation gives a contact hyperfine field of −0.4 T, counted as positive along the crystal's net spin moment.", "By Löwdin's projections, Ru1's d orbitals hold 7.34 electrons, and dxy + dx²−y² − (dxz + dyz)/2 − dz² is +0.04, with z along the axis of Vzz; Ru2's d orbitals hold 7.30 electrons, and dxy + dx²−y² − (dxz + dyz)/2 − dz² is −0.02, with z along the axis of Vzz. These counts move charge from anions to cations, so they compare only between sites with like neighbours, and to about 0.03 electron. A positive imbalance makes Vzz more positive, but uneven p orbitals, which aren't counted, often outweigh it.", "The remaining notes are on the crystal's structure and ground state.", "The magnetic order is undecided, since the lowest states are too close to rank with confidence. DFT often gives a metal weak moments that the real one lacks, so this one's may not be real."]}, "run_times": {"this_property": ["r²SCAN single point with electric field gradients, 2 runs (6 atoms, spin-polarised): 38 s (2,312 k-points) and 61 s (4,704 k-points) on 16 vCPUs (AMD EPYC).", "r²SCAN single point (6 atoms, 1,152 k-points, spin-polarised): 73 s on 4 vCPUs (AMD EPYC).", "Together these used 31 vCPU-minutes."]}}